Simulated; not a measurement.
{"formula": "Mg4PdIn", "space_group": "I4/mcm", "property": "optical response and colour of a metal", "method": {"name": "r²SCAN", "program": "dft", "known_error": "In our tests on 21 metals, its reflectance near 633 nm missed the measured one by 4 percentage points in the median, but by 19 to 28 in copper, TiN and AuAl₂, and in an earlier test by 38 in VN."}, "notes": ["The spectrum is that of independent particles, without local fields or spin–orbit coupling. The free electrons' damping isn't calculated, but taken as 0.1 eV. The transitions between bands are smeared by 0.1 eV, and their lifetimes, which would smooth peaks and dips, are left out.", "A reflectance is a flat surface's at normal incidence, and the colour is that of its mirror reflection in daylight. They and ε are means over polarisations. The film is free-standing and has that mean ε, and the sunlight is AM1.5G. The sphere is far smaller than the wavelength, and a value for a range is a mean over photon energy.", "The lowest plasmon is taken as the first energy at which ε₁ rises through zero with an ε₂ under 2, or under 5 if that zero is sharp. The strongest peak of energy loss can lie far higher. Over 8 eV ε₁ often grazes zero, so the plasmon can be many eV wide, and another zero could have counted. Its energy hasn't been tested against measurement."], "structure": {"cell": {"a": 6.71, "c": 11.349}, "sites": [["Mg", "16l", 0.1678, 0.6678, 0.141], ["Pd", "4a", 0, 0, 0.25], ["In", "4c", 0, 0, 0]], "relaxed_in": "r²SCAN", "starting_structure": "a calculated one from the Alexandria database"}, "values": {"unscreened_plasma_energy_of_free_electrons_eV": 5.63, "least_unscreened_plasma_energy_over_polarisations_eV": 5.23, "polarisation_of_plasmon_and_onset": "across c", "lowest_plasmon_eV": 10.94, "interband_onset_eV": null, "reflectance_percent": {"450 nm": 71, "550 nm": 80, "633 nm": 82, "650 nm": 83}, "permittivity_at_633_nm": {"ε1": -22, "ε2": 12}, "interband_ε2": {"0.5 eV": 62, "0.75 eV": 44, "1 eV": 55, "1.25 eV": 38, "1.5 eV": 35, "2 eV": 11, "3 eV": 6.0, "5 eV": 2.7}, "plasmonic_quality_−ε1/ε2_at_633_nm": 1.8, "colour_CIELAB": {"L*": 92, "a*": -1, "b*": 6, "C*": 6}, "sunlight_absorbed_by_an_opaque_piece_percent": 21, "daylight_through_a_10_nm_film_percent": 29, "width_of_hyperbolic_range_eV": 0.0, "absorption_of_a_small_sphere_in_water_um2_per_um3": {"400 to 700 nm": 17, "700 to 1350 nm": 2.4}, "mean_interband_ε2_from_800_to_2500_nm": 45}, "ground_state": {"method": "r²SCAN", "program": "dft", "energy_above_hull_meV_per_atom": 51, "magnetic_order": "none"}, "notes_on_the_results": {"notes": ["The free electrons' plasma energy is 5.63 eV (5.8 across c and 5.2 along c). The plasmon is given for light polarised across c, where the crystal conducts best. With the transitions between bands, the lowest plasmon lies at 10.94 eV, where that polarisation's ε₁ rises through zero and ε₂, with the free electrons' part, is 0.66.", "For light polarised across c, the ε₂ of the transitions between bands is already over 1 at 0.3 eV, the lowest energy that is looked at, so no onset is given. A clear window, in which it stays under 1 just above the plasmon, is looked for only where the plasmon lies under 5 eV.", "At 633 nm, depending on the polarisation, it reflects 85% across c and 77% along c, a contrast of 8 points.", "The absorption of a small sphere of it in water has no strong, clear peak between 0.5 and 5 eV, but rises to 200 μm² per μm³ by 5 eV. The sphere's plasmon needs ε₁ near −3.5 and a small ε₂."]}, "run_times": {"this_property": ["r²SCAN single point with independent-particle optics (12 atoms, 245 k-points, 157 bands, k·p interpolation between the k-points): 1.7 min on 4 vCPUs (AMD EPYC)."]}}